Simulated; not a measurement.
{"formula": "BeI2", "space_group": "I4_1/acd", "property": "relaxed structure and ground state", "method": {"name": "SCAN", "program": "VASP 6.6.1", "in_general": "The crystal is relaxed with density functional theory in VASP, a plane-wave PAW code, using SCAN, a meta-GGA functional, with spin. DFT starts from a learned potential's guess (PET-MAD or PET-OMat) where that lies near the starting structure, and from the starting structure too where the guess goes far. A few collinear magnetic orders are tried wherever a moment survives, and the relaxation keeps the starting symmetry unless such an order lowers it. All this is at 0 K, for perfectly ordered crystals, without zero-point energy, spin–orbit coupling, a Hubbard U or long-range dispersion forces. VASP gives the energies, forces and stresses, and our own optimiser moves the atoms and the cell, with the stress corrected for the finite cutoff.", "caveats": ["Spin–orbit coupling, which is left out, may narrow this gap. In our tests on 207 iodides, pooled over methods from PBE and r²SCAN to hybrids and G₀W₀, it took 0.2 eV off the gap in the median, and up to 0.5."]}, "values": {"volume_Å3_per_atom": 35.02, "density_g_per_cm3": 4.15, "formation_energy_eV_per_atom": -0.636, "band_gap_eV": 4.57, "least_direct_gap_eV": 4.57, "magnetic_order": "none"}, "structure": {"origin_choice": 2, "cell": {"a": 12.603, "c": 21.169}, "sites": [["Be", "32g", 0.0875, 0.1261, 0.3113], ["I", "16d", 0, 0.25, 0.0088], ["I", "16e", 0.1916, 0, 0.25], ["I", "32g", 0.0355, 0.0283, 0.8758]], "relaxed_in": "SCAN", "starting_structure": "a measured one from the Crystallography Open Database", "before_relaxation": {"space_group": "I4_1/acd", "origin_choice": 2, "cell": {"a": 12.19, "c": 21.325}, "sites": [["Be", "32g", 0.094, 0.127, 0.3118], ["I", "16d", 0, 0.25, 0.0073], ["I", "16e", 0.2057, 0, 0.25], ["I", "32g", 0.0277, 0.0202, 0.8757]]}}, "measured": ["Measured at an unlisted temperature: a = 12.190 Å and c = 21.325 Å (Zhurnal Neorganicheskoi Khimii 45, 1619, 2000; COD 1526855). The relaxed volume is 6.1% larger. In the measured cell, the relaxed fractional coordinates put every atom within 0.18 Å of its measured place."], "notes_on_the_results": {"notes": ["Relaxed BeI₂: space group I4_1/acd, 48 atoms in the primitive cell, 35.02 Å³ per atom, 4.15 g/cm³", "Neighbours: Be has 4 I (1 at 2.40, 1 at 2.42 and 2 at 2.43 Å) [BeI₄ tetrahedron, angles 103 to 113°]. I1 has 2 Be at 2.42 Å (104° apart). I2 has 2 Be at 2.43 Å (115° apart). I3 has 2 Be at 2.40 and 2.43 Å (105° apart). The shortest Be–Be distance is 3.82 Å.", "Formation energy: −0.636 eV per atom, from hcp Be (space group P6_3/mmc) and solid I₂ (space group Cmce).", "Magnetism: no moments survive from a start with parallel spins.", "Band gap (SCAN): 4.57 eV, direct, at Γ. Spin–orbit coupling, which is left out, may narrow this gap. In our tests on 207 iodides, pooled over methods from PBE and r²SCAN to hybrids and G₀W₀, it took 0.2 eV off the gap in the median, and up to 0.5."]}, "run_times": {"this_calculation": ["The learned potential PET-MAD, first guess at the structure, which DFT may not use (48 atoms): 15 s on 4 vCPUs (AMD EPYC).", "VASP, SCAN single point (48 atoms, 9 k-points, spin-polarised, light settings): 14 min on 16 vCPUs (AMD EPYC).", "The learned potential PET-OMat, finite-difference Hessian to precondition DFT's relaxation, 3 runs (48 atoms): 9 to 12 s each on 4 vCPUs (AMD EPYC), summing to 31 s.", "VASP, SCAN relaxation, 3 runs (48 atoms): from 16 min (4 k-points, 4 steps) to 27 min (9 k-points, 4 steps) on 16 vCPUs (AMD EPYC), summing to 59 min.", "VASP, SCAN single point with band energies (48 atoms, 2×2×2 k-mesh, bands at 21 k-points): 22 min on 16 vCPUs (AMD EPYC).", "Together these used 25 vCPU-hours."]}}